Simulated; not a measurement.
{"formula": "La", "space_group": "P6_3/mmc", "property": "dilute substitutional solute", "of": {"solute": "Sn"}, "method": {"name": "r²SCAN supercell, relaxed in a fixed cell and corrected for its strain", "program": "dft", "known_error": "In pure non-magnetic metals, plain r²SCAN missed 22 measured heats of solution by 0.13 eV on average and up to 0.5, 32 changes of volume by 0.6 Å³ and up to 3.8, with transition metals' the worst, and 18 bindings with a vacancy by 0.07 eV and up to 0.2, and all three heats at saturation were 0.3 to 0.7 eV too high."}, "notes": ["Those differ slightly, which adds to the error of any difference between the runs, and can by itself fail a check.", "One atom of Sn took the place of one of La in a supercell of 48 atoms that repeats every 12.0 Å, and the atoms were relaxed in the fixed cell. Each of two unlike sites was calculated.", "An element's sites are numbered in the order in which the structure lists them."], "values": {"replaces": "La", "site": ["La", "2c", "1/3", "2/3", 0.25], "heat_of_solution_from_its_element_eV": -1.89, "heat_of_solution_at_saturation_eV": 0.33, "change_of_volume_Å3_per_solute_atom": -26.2, "strongest_binding_with_a_neighbouring_vacancy_eV": null}, "structure": {"cell": {"a": 3.782, "c": 12.036}, "sites": [["La", "2a", 0, 0, 0], ["La", "2c", "1/3", "2/3", 0.25]], "relaxed_in": "r²SCAN", "starting_structure": "a measured one from the Crystallography Open Database"}, "ground_state": {"method": "r²SCAN", "program": "dft", "energy_above_hull_meV_per_atom": 0, "magnetic_order": "none"}, "notes_on_the_results": {"notes": ["With a lone vacancy of La1, a check fails. One La lies 9.7 Å away, about as far as the supercell reaches, yet its bond to one La, which is 8.9 Å from the defect, goes from 3.78 to 3.51 Å. So the distortion may be that of the defect and its copies together, and a lone one's may differ. The crystal itself has a lower form, into which the defect lets it relax. With the atom put back, the supercell of 48 atoms relaxes to 5 meV per atom under the crystal, or 0.24 eV in all. There La has moved furthest, by 0.30 Å, and to within 0.1 Å the space group is P6_3/m. In a metal, so small a gain may come from the sampling of k-points. So any figure below for the binding energy is only as calculated, and doesn't count as a value.", "Its heat of solution on La2 is −1.89 eV, counted from grey Sn (space group Fd-3m), so dissolving it gives off heat. The heat would be −1.83 eV on La1. At saturation the heat on La2 is 0.33 eV, with a chemical potential, counted from the element at 0 K, of −2.22 eV for Sn, in equilibrium with solid La₃Sn from the Materials Project. The higher the heat at saturation, the less dissolves. r²SCAN puts grey tin about 0.1 eV too low beside the metal, which raises a heat that is counted from it.", "With the Sn on La2, relaxing moves the nearest atoms: 12 La by 0.10 to 0.23 Å inwards. The Sn stays on the site, and as nearest neighbours has 12 La at 3.50 to 3.67 Å. By the cell's stress and the host's bulk modulus, each atom of Sn would shrink the crystal by 26.2 Å³, or 70% of a mean atom's volume. For the fixed cell's strain, 0.02 eV has been taken off its energy there. For a large misfit, larger cells changed the heats by up to 0.2 eV in our three tests, and may change them by more. One La lies 8.3 Å away, about as far as the supercell reaches, yet its bond to one La, which is 6.4 Å from the defect, goes from 3.78 to 3.90 Å. So the distortion may be that of the defect and its copies together, and a lone one's may differ. This state has no moments, and no run started with one on the solute.", "On La1 the Sn would change the volume by −26.9 Å³, and has 12 La at 3.55 to 3.68 Å.", "Its binding energy with a vacancy of La1 at 3.72 Å is −0.03 eV, so they repel. There the Sn, which is on La2, moves 0.17 Å away from the empty site. With other neighbours it is −0.05 eV for La2 at 3.78 Å. Each is counted from the solute and the vacancy in cells of their own, with every cell corrected for its strain. A lone vacancy takes 1.43 eV on La2 and 1.52 eV on La1. In the cell that gives the binding of −0.03 eV, one La lies 6.5 Å away, about as far as the supercell reaches, yet its bond to one La, which is 5.3 Å from the defect, goes from 3.78 to 3.94 Å. So the distortion may be that of the defect and its copies together, and a lone one's may differ. No binding was calculated with the Sn on La1, where its heat is within 0.1 eV of the lowest.", "No site between the atoms was calculated. Each cell was relaxed again after the Sn, or a lone vacancy's neighbour, had been pushed 0.3 Å off its place, so that no symmetry could hold it. That lowered the cell's energy by 0.24 eV for the lone vacancy of La1 and 0.34 eV for the lone vacancy of La2, and the results above are for those forms. A lower form may still have been missed. Zero-point motion and the entropy of vibrations are left out."]}, "run_times": {"this_property": ["Choice of a supercell: 3 s on 16 vCPUs (Intel Xeon).", "r²SCAN single point, 3 runs (4 atoms, 1,500 k-points): 8 to 15 s each on 4 vCPUs (AMD EPYC), summing to 37 s.", "r²SCAN single point, 2 runs (47 atoms, 5×5×5 k-mesh): 2.0 to 3.0 min each on 16 vCPUs (AMD EPYC).", "r²SCAN relaxation in a fixed cell, 12 runs (12 k-points): from 30 s (48 atoms, 4 steps) to 7.2 min (47 atoms, 16 steps) on 16 vCPUs (AMD EPYC), summing to 32 min.", "r²SCAN single point, 5 runs (5×5×5 k-mesh): from 92 s to 6.4 min (both of those: 48 atoms) on 16 vCPUs (AMD EPYC), summing to 23 min.", "r²SCAN single point, 5 runs (5×5×5 k-mesh): from 51 min (48 atoms) to 69 min (47 atoms) on 16 vCPUs (AMD EPYC), summing to 4.8 h.", "r²SCAN relaxation in a fixed cell, 8 runs (12 k-points): from 34 s (48 atoms, 3 steps) to 6.5 min (47 atoms, 12 steps) on 16 vCPUs (AMD EPYC), summing to 26 min.", "Together these used 100 vCPU-hours.", "Its runs, timed or not, include those on the perfect crystal, but not any shared ones behind its elements' energies and its competing phases."]}}